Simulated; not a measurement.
{"material": "amorphous SiO₂/largely crystalline HfO₂ with an oxide layer of 75% Mo and 25% Ge", "family": "dipole layers between amorphous silica and largely crystalline hafnia", "design": {"dopant": "Ge", "codopant": "Mo", "share": 75}, "added_cations_1e14_per_cm2": {"Ge": 1.81, "Mo": 5.44}, "method": "Learned potentials made this structure. NEP89 quenched the two films, and PET-MAD relaxed them, and then, with every mass set to 25 u, melted the middle of the stack at 5000 K, held it at 3200 K for 4.5 ps, cooled it to 1400 K in 9 ps and then to 100 K, and relaxed it. r²SCAN at 500 eV (PAW, Γ point, dipole correction) then relaxed it for up to 12 steps, towards 0.12 eV/Å. Atoms tagged 0 stayed where the potentials put them, and those tagged 2 moved as one body. The undoped stacks' and crystalline oxides' values were calculated beforehand in the DFT code, with the same PAW files. A threshold shift is the vacuum step of a blank, which is the same stack with a layer of HfO₂, less this stack's.", "check_against_measurements": "This method missed its check: for six elements, differences between mean shifts were 0.32 V off, where 0.25 was allowed and predicting no change gives 0.44. That supports a large change's direction, and not its size. The other quantities are unchecked. No measured shift was compared for Ge. No measured shift was compared for Mo.", "limits": "There is no silicon channel, gate metal or fixed charge, and the layer was put at the interface by hand. The potentials have no explicit long-range electrostatics. PET-MAD's energies favour large dipoles more than r²SCAN's do, so it probably exaggerates differences between layers. The slab's free faces can set its gap. The melt's height is fixed by an assumed volume for each oxide, which the added thickness mostly repeats.", "note": "This is one small glass. Its step scatters from glass to glass by 0.6 to 1.2 V, depending on the layer, so only the mean of many is a prediction. A state's shares are as the DFT code divides it among the atoms, and another division would give other shares.", "zero_of_the_shifts": "The blank only adds HfO₂ to HfO₂, which should shift nothing, yet its vacuum step lies 0.26 ± 0.05 V from that of the stack with no layer, for an unknown cause. So the zero of these shifts is unsure by about that much, and those from the blank were mostly more negative than the measured ones. This layer's mean shift is negative from the blank and positive from the stack with no layer, so the calculation doesn't show which way it moves a threshold.", "threshold_shift_of_all_cells_V": {"mean": -0.179, "standard_error": 0.084, "cells": 123, "mean_from_the_stack_with_no_layer": 0.086}, "r2SCAN": {"vacuum_step_hafnia_less_silica_eV": -0.745, "slab_gap_eV": 1.747, "highest_filled_state_shares": {"O": 0.95, "Si": 0.0, "Hf": 0.04, "Mo": 0.01, "Ge": 0.0}, "lowest_empty_state_shares": {"O": 0.36, "Si": 0.03, "Hf": 0.0, "Mo": 0.61, "Ge": 0.0}, "threshold_shift_V": -1.199, "largest_force_left_eV_per_angstrom": 0.057, "dopants": {"Ge": {"effective_coordination_number": 3.66, "oxygen_bond_angstrom": 1.753, "share_of_its_oxygens_on_Si": 0.38, "share_of_its_oxygens_on_Hf": 0.62}, "Mo": {"effective_coordination_number": 4.11, "oxygen_bond_angstrom": 1.797, "share_of_its_oxygens_on_Si": 0.26, "share_of_its_oxygens_on_Hf": 0.48}}, "Si_O_Si_bridges": 43, "oxygens_on_one_Si": 10, "O_O_bonds": 0}, "structure_from_the_learned_potentials": {"cell_angstrom": [10.5, 10.5, 31.0], "elements": "O O O O O Si Si O Si Si Si Si O O O O O O Si O O O Si O Si Si O Si Si O O O O O O Si O O O O Si O O O O Si Si Si O O O Si Si Si O O O O O O O Si O O O Si O O Si Si O O Hf Hf O Hf Hf O Hf O O O O O Hf O O O O Hf O O Hf Hf Hf Hf Hf O Hf O O Hf Hf O O O O O O O O Hf O O Hf O Hf O O O O O Hf O O Hf O O O O O Hf O O O O Hf O Hf O O O Hf O O O O Mo Ge O O O O Mo O O O O O O Mo O O O Ge Mo O O O Mo O O Mo O", "tags": "111000101010110100111100010011000101110011101011010100111101110001110000212121122211121111122121111122212111222222222221211111122122211121121222111111111111111111111111111111", "positions_angstrom": [[9.337, 8.769, 13.242], [10.16, 8.11, 9.117], [6.517, 8.836, 16.77], [3.056, 2.138, 5.574], [9.836, 2.84, 7.866], [6.588, 8.017, 8.823], [8.755, 7.286, 13.626], [6.633, 6.939, 7.619], [2.872, 8.301, 9.682], [5.746, 5.693, 7.131], [5.67, 3.616, 11.556], [9.728, 3.36, 6.312], [9.054, 9.852, 10.809], [3.149, 9.462, 13.291], [7.892, 8.933, 8.668], [1.543, 8.926, 10.494], [4.562, 0.267, 6.741], [6.863, 2.815, 7.806], [7.406, 6.232, 10.998], [3.046, 0.438, 11.167], [6.597, 0.424, 14.529], [6.435, 7.282, 10.239], [1.737, 2.535, 6.407], [1.404, 1.349, 7.483], [3.181, 6.99, 6.986], [10.198, 6.608, 9.78], [0.522, 5.616, 8.815], [4.098, 9.515, 7.607], [9.54, 10.07, 12.34], [1.696, 0.072, 19.279], [2.936, 9.624, 8.759], [5.341, 8.984, 8.496], [10.031, 4.957, 6.437], [0.61, 0.048, 12.209], [1.696, 6.51, 6.585], [1.494, 0.054, 10.834], [3.945, 8.37, 10.919], [1.842, 7.412, 13.23], [3.284, 7.019, 8.621], [5.412, 4.876, 8.492], [3.879, 9.721, 11.842], [0.79, 1.178, 9.896], [6.675, 4.834, 11.281], [1.871, 3.975, 7.176], [3.534, 3.587, 14.538], [6.883, 3.196, 6.212], [0.859, 6.218, 12.719], [2.902, 2.067, 14.763], [3.531, 8.483, 6.485], [1.8, 4.896, 12.936], [0.426, 2.668, 5.451], [3.356, 4.65, 13.309], [5.512, 3.273, 8.606], [0.095, 1.511, 8.439], [8.703, 6.044, 10.036], [7.79, 6.871, 12.401], [0.513, 6.51, 11.178], [10.03, 6.252, 13.619], [6.562, 4.777, 6.082], [5.349, 10.142, 12.377], [4.976, 8.735, 14.671], [9.243, 9.485, 9.234], [9.449, 0.382, 8.341], [4.343, 6.039, 6.406], [8.344, 2.953, 5.604], [5.219, 10.203, 14.014], [5.496, 2.822, 10.154], [4.21, 4.152, 12.042], [0.892, 5.282, 7.277], [4.426, 1.811, 6.364], [4.299, 2.592, 7.788], [5.72, 2.302, 5.516], [7.45, 1.837, 25.119], [8.116, 2.575, 21.623], [2.197, 0.694, 25.538], [0.474, 10.423, 21.082], [3.95, 1.844, 25.118], [4.19, 5.848, 20.38], [5.091, 4.271, 16.846], [2.194, 5.947, 25.546], [0.447, 3.097, 23.54], [9.197, 8.387, 25.487], [5.695, 4.685, 21.978], [8.83, 7.207, 17.382], [5.933, 2.319, 19.308], [5.702, 0.694, 25.541], [2.082, 6.866, 18.304], [2.153, 6.91, 21.868], [9.671, 10.467, 19.271], [6.673, 5.797, 20.202], [7.396, 3.705, 20.247], [0.445, 5.623, 23.731], [3.945, 7.097, 25.116], [9.225, 8.204, 19.05], [9.198, 9.755, 24.009], [3.913, 7.721, 21.398], [0.298, 6.557, 21.428], [0.782, 5.244, 19.99], [0.716, 3.273, 20.9], [7.496, 1.691, 18.099], [9.195, 5.945, 25.549], [0.447, 1.84, 25.119], [5.699, 9.758, 24.013], [4.353, 0.735, 19.521], [5.697, 5.95, 25.545], [6.044, 7.497, 21.218], [9.118, 9.703, 21.892], [10.027, 2.798, 19.076], [7.45, 0.372, 23.721], [5.697, 3.136, 25.493], [9.198, 3.132, 25.501], [2.196, 9.761, 24.01], [2.194, 8.388, 25.482], [0.446, 8.349, 23.529], [7.448, 7.094, 25.118], [0.446, 0.376, 23.723], [9.197, 4.504, 24.026], [7.457, 3.095, 23.54], [5.694, 8.39, 25.488], [3.39, 8.556, 19.708], [3.948, 8.349, 23.53], [2.361, 9.778, 21.895], [2.932, 1.505, 18.158], [9.88, 1.702, 21.37], [6.962, 1.136, 20.849], [7.16, 9.34, 21.262], [9.553, 4.342, 21.876], [7.452, 8.344, 23.531], [3.946, 5.622, 23.733], [0.46, 4.888, 17.182], [3.951, 0.375, 23.725], [5.697, 4.51, 24.023], [2.199, 3.135, 25.493], [4.433, 2.768, 20.796], [9.953, 1.21, 16.714], [8.704, 6.735, 20.423], [0.446, 7.096, 25.115], [5.265, 9.857, 21.89], [3.745, 0.814, 21.399], [9.196, 0.689, 25.539], [7.538, 9.148, 19.422], [7.449, 5.621, 23.732], [2.194, 4.508, 24.022], [3.949, 3.097, 23.536], [3.185, 4.741, 17.128], [1.869, 1.618, 21.296], [9.73, 3.203, 14.501], [2.104, 8.902, 18.387], [6.133, 2.101, 14.333], [10.271, 3.158, 11.877], [4.309, 1.165, 14.374], [0.377, 8.309, 20.382], [8.988, 0.902, 13.096], [10.362, 2.233, 13.288], [3.016, 9.853, 17.252], [4.693, 2.322, 17.613], [1.719, 1.926, 13.69], [5.818, 6.01, 16.159], [0.445, 8.753, 17.784], [2.092, 3.208, 19.031], [3.354, 7.767, 14.26], [7.918, 7.255, 14.96], [2.66, 7.68, 15.764], [6.291, 3.282, 15.499], [4.038, 4.388, 21.36], [7.086, 7.257, 16.741], [3.999, 6.074, 13.839], [2.431, 1.813, 16.241], [6.27, 2.616, 12.684], [1.754, 5.092, 18.217], [2.338, 4.244, 21.895], [6.612, 6.751, 18.5], [9.271, 1.427, 18.25], [5.764, 4.33, 18.678]]}, "structure_after_r2SCAN": {"cell_angstrom": [10.5, 10.5, 31.0], "elements": "O O O O O Si Si O Si Si Si Si O O O O O O Si O O O Si O Si Si O Si Si O O O O O O Si O O O O Si O O O O Si Si Si O O O Si Si Si O O O O O O O Si O O O Si O O Si Si O O Hf Hf O Hf Hf O Hf O O O O O Hf O O O O Hf O O Hf Hf Hf Hf Hf O Hf O O Hf Hf O O O O O O O O Hf O O Hf O Hf O O O O O Hf O O Hf O O O O O Hf O O O O Hf O Hf O O O Hf O O O O Mo Ge O O O O Mo O O O O O O Mo O O O Ge Mo O O O Mo O O Mo O", "tags": "111000101010110100111100010011000101110011101011010100111101110001110000212121122211121111122121111122212111222222222221211111122122211121121222111111111111111111111111111111", "positions_angstrom": [[9.561, 8.646, 13.054], [10.202, 8.142, 9.108], [6.904, 8.951, 16.871], [3.056, 2.138, 5.574], [9.836, 2.84, 7.866], [6.588, 8.017, 8.823], [8.888, 7.259, 13.599], [6.633, 6.939, 7.619], [2.889, 8.311, 9.703], [5.746, 5.693, 7.131], [5.772, 3.67, 11.556], [9.728, 3.36, 6.312], [9.111, 9.918, 10.797], [3.106, 9.441, 13.273], [7.892, 8.933, 8.668], [1.574, 8.975, 10.506], [4.562, 0.267, 6.741], [6.863, 2.815, 7.806], [7.464, 6.295, 11.098], [3.12, 0.46, 11.171], [6.74, 0.47, 14.53], [6.494, 7.286, 10.252], [1.737, 2.535, 6.407], [1.404, 1.349, 7.483], [3.181, 6.99, 6.986], [10.31, 6.664, 9.819], [0.522, 5.616, 8.815], [4.098, 9.515, 7.607], [9.666, 10.049, 12.318], [2.544, 0.259, 19.504], [2.936, 9.624, 8.759], [5.341, 8.984, 8.496], [10.031, 4.957, 6.437], [0.707, 0.108, 12.212], [1.696, 6.51, 6.585], [1.563, 0.105, 10.826], [3.97, 8.383, 10.926], [1.804, 7.394, 13.413], [3.284, 7.019, 8.621], [5.412, 4.876, 8.492], [3.905, 9.72, 11.886], [0.817, 1.206, 9.888], [6.849, 4.818, 11.244], [1.871, 3.975, 7.176], [3.568, 3.581, 14.487], [6.883, 3.196, 6.212], [0.966, 6.22, 12.678], [3.103, 2.098, 14.99], [3.531, 8.483, 6.485], [1.952, 4.941, 12.873], [0.426, 2.668, 5.451], [3.476, 4.732, 13.365], [5.512, 3.273, 8.606], [0.095, 1.511, 8.439], [8.842, 6.17, 10.251], [7.68, 6.918, 12.559], [0.791, 6.575, 11.11], [10.03, 6.097, 13.386], [6.562, 4.777, 6.082], [5.376, 10.115, 12.439], [4.985, 8.825, 14.751], [9.249, 9.492, 9.234], [9.449, 0.382, 8.341], [4.343, 6.039, 6.406], [8.344, 2.953, 5.604], [5.354, 10.24, 14.078], [5.498, 2.87, 10.166], [4.404, 4.34, 12.109], [0.892, 5.282, 7.277], [4.426, 1.811, 6.364], [4.299, 2.592, 7.788], [5.72, 2.302, 5.516], [8.367, 2.024, 25.368], [9.008, 2.825, 21.85], [3.114, 0.881, 25.788], [1.358, 10.629, 21.316], [4.866, 2.031, 25.368], [5.092, 6.089, 20.617], [5.833, 4.391, 17.079], [3.111, 6.134, 25.796], [1.363, 3.284, 23.789], [10.114, 8.574, 25.737], [6.598, 4.913, 22.225], [9.484, 7.705, 17.448], [6.786, 2.514, 19.558], [6.618, 0.881, 25.791], [2.988, 7.047, 18.511], [3.098, 7.132, 22.119], [10.525, 10.69, 19.523], [7.542, 6.007, 20.389], [8.248, 3.919, 20.47], [1.361, 5.81, 23.981], [4.862, 7.284, 25.366], [10.055, 8.409, 19.211], [10.114, 9.942, 24.259], [4.858, 7.99, 21.638], [1.274, 6.833, 21.699], [1.692, 5.47, 20.255], [1.608, 3.475, 21.166], [8.342, 1.924, 18.322], [10.112, 6.132, 25.798], [1.363, 2.027, 25.369], [6.615, 9.946, 24.263], [5.193, 0.938, 19.823], [6.614, 6.137, 25.795], [6.956, 7.722, 21.436], [10.02, 9.886, 22.132], [10.864, 3.018, 19.359], [8.366, 0.559, 23.97], [6.613, 3.323, 25.743], [10.115, 3.319, 25.751], [3.113, 9.948, 24.259], [3.11, 8.576, 25.731], [1.363, 8.536, 23.778], [8.364, 7.282, 25.368], [1.363, 0.563, 23.973], [10.113, 4.692, 24.276], [8.373, 3.282, 23.79], [6.61, 8.577, 25.737], [4.248, 8.755, 19.947], [4.864, 8.536, 23.779], [3.277, 9.993, 22.143], [3.753, 1.682, 18.438], [10.763, 1.901, 21.629], [7.852, 1.347, 21.107], [8.06, 9.583, 21.479], [10.426, 4.514, 22.128], [8.368, 8.531, 23.781], [4.863, 5.809, 23.982], [1.238, 5.16, 17.482], [4.867, 0.562, 23.975], [6.614, 4.697, 24.273], [3.116, 3.322, 25.743], [5.325, 3.002, 21.06], [10.786, 1.443, 16.973], [9.539, 6.911, 20.51], [1.362, 7.284, 25.365], [6.147, 10.051, 22.125], [4.643, 1.067, 21.703], [10.112, 0.876, 25.789], [8.398, 9.375, 19.639], [8.366, 5.808, 23.982], [3.111, 4.695, 24.272], [4.866, 3.284, 23.786], [3.941, 4.871, 17.294], [2.755, 1.818, 21.515], [9.706, 3.078, 14.702], [2.964, 9.071, 18.635], [6.248, 2.142, 14.307], [10.598, 3.015, 12.19], [4.448, 1.198, 14.4], [1.257, 8.52, 20.612], [9.102, 0.779, 13.22], [10.472, 2.081, 13.587], [3.875, 9.976, 17.473], [5.514, 2.46, 17.886], [1.735, 1.708, 14.239], [6.592, 6.076, 16.402], [1.292, 8.922, 18.045], [2.948, 3.422, 19.285], [3.338, 7.856, 14.365], [8.383, 7.417, 15.073], [2.665, 7.925, 15.879], [6.464, 3.377, 15.399], [4.942, 4.636, 21.599], [7.71, 7.481, 16.928], [4.013, 6.144, 14.033], [3.102, 1.978, 16.561], [6.345, 2.609, 12.642], [2.582, 5.288, 18.467], [3.246, 4.454, 22.144], [7.38, 6.964, 18.693], [10.113, 1.65, 18.512], [6.582, 4.498, 18.894]]}, "run_times": ["melt and quench of 2 cells with the learned potential PET-MAD, 64 runs (174 atoms): 3,781 to 7,024 s each on 4 vCPUs (AMD EPYC, Intel Xeon).", "r²SCAN relaxation, 128 runs (174 atoms): 132 to 1,080 s each on 16 vCPUs (AMD EPYC, Intel Xeon).", "HSE06 single point, 3 runs (174 atoms): 662 to 1,084 s each on 16 vCPUs (AMD EPYC, Intel Xeon)."]}